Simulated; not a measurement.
{"formula": "Ag2CdGeS4", "space_group": "Pmn2_1", "property": "elastic stiffness", "method": {"name": "r²SCAN, from the stresses under strains of about 1% with the atoms relaxed, at 0 K", "program": "dft", "known_error": "In our tests of r²SCAN on semiconductors and insulators without moments, the bulk modulus was typically 6% from the measured one (167 crystals), and the shear modulus 4%, mostly too high (57)."}, "notes": ["The constants are the independent ones, in Voigt's notation, with x along a and y in the plane of a and b.", "The first three moduli are a polycrystal's, as Hill's means of Reuss's and Voigt's bounds, and they give the sound speeds and the Debye temperature. The hydrostatic bulk modulus is a single crystal's, in the limit of zero pressure. The minimum conductivity is Cahill's estimate of what vibrations alone would carry in the same solid fully disordered, at high temperature, and isn't the crystal's.", "An elastically stable crystal can still have unstable vibrations.", "The remaining notes are on the crystal's structure and ground state.", "r²SCAN puts Cu's and Ag's filled d levels too high, so such a compound's gap is typically 0.6 to 1.1 eV too narrow, and can close."], "structure": {"cell": {"a": 7.785, "b": 7.102, "c": 6.654}, "sites": [["Ag", "4b", 0.2411, 0.1729, 0], ["Cd", "2a", 0, 0.3583, 0.4805], ["Ge", "2a", 0, 0.6739, 0.9847], ["S", "2a", 0, 0.3818, 0.8652], ["S", "2a", 0, 0.6802, 0.3191], ["S", "4b", 0.2318, 0.8313, 0.8779]], "relaxed_in": "r²SCAN", "starting_structure": "a calculated one from the Materials Project"}, "values": {"bulk_modulus_GPa": 58.7, "shear_modulus_GPa": 15.7, "young_modulus_GPa": 43.3, "poisson_ratio": 0.38, "elastically_stable": true, "elastic_constants_GPa": {"C11": 77.2, "C12": 47.1, "C13": 40.3, "C22": 80.7, "C23": 49.6, "C33": 100, "C44": 12.9, "C55": 14.4, "C66": 13.3}, "density_g_per_cm3": 4.78, "hydrostatic_bulk_modulus_GPa": 58.4, "bulk_modulus_bounds_GPa": [58.4, 59.1], "shear_modulus_bounds_GPa": [15.2, 16.2], "universal_anisotropy_index": 0.33, "bulk_over_shear_modulus": 3.74, "young_moduli_along_x_y_z_GPa": [47.9, 44.1, 67.0], "linear_compressibilities_along_x_y_z_per_TPa": [7.39, 5.42, 4.33], "longitudinal_sound_speed_km_per_s": 4.09, "transverse_sound_speed_km_per_s": 1.81, "mean_sound_speed_km_per_s": 2.05, "debye_temperature_K": 214, "minimum_lattice_thermal_conductivity_W_per_m_K": 0.53}, "measured": ["Measured: density 4.8334 g/cm³ (orthorhombic, Pmn2_1, X-ray density)."], "ground_state": {"method": "r²SCAN", "program": "dft", "energy_above_hull_meV_per_atom": 0, "magnetic_order": "none"}, "run_times": {"this_property": ["r²SCAN relaxation in a fixed cell for the elastic constants, 7 runs (16 atoms, 54 k-points): from 19 s (4 steps) to 2.1 min (6 steps) on 16 vCPUs (AMD EPYC), summing to 6.7 min."]}}